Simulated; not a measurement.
{"formula": "CrF3", "space_group": "C2/m", "property": "relaxed structure and formation energy", "method": {"name": "r²SCAN+U+rVV10 (U = 1 eV on Cr)", "program": "dft", "known_error": "On oxides and halides with a U in our tests, it missed measured formation enthalpies by 0.03 eV per atom and volumes by 2% on average; but in 131 F-rich crystals, r²SCAN+rVV10, mostly without a U, made every volume smaller than the measured one, by 6% on average. Its competing phases and elements may have used any of our builds. Put on one zero, their energies agreed within 0.13 meV per atom in nine of ten, but about one magnetic run in fifty ended in another state."}, "notes": ["The hull is built from a list of measured and predicted phases of these elements, in the same method. Most of those were relaxed by a learned potential and then loosely by DFT, which in a few left the potential's cell as it was.", "The energies of the metals with a U, and of O₂, F₂ and Cl₂, each have a shift that is fitted to measured formation enthalpies.", "In our tests on fluorides of Cr and Co, the method favoured the metal's higher valence by about 0.2 eV per metal atom, which bears on the energy above the hull.", "A label such as F1 counts that element's sites, in the structure's order.", "The formation energy is relative to Cr's fitted energy and F₂'s fitted energy.", "In our tests on five chlorides and bromides, the gap in r²SCAN with a U was up to 1.5 eV too narrow. We have tested no fluoride, whose gap may be several eV too narrow.", "r²SCAN+U+rVV10 can choose the wrong magnetic order, or give one to a crystal that really has none."], "caution": "Some of these results are doubtful; see the notes after them.", "values": {"formation_energy_eV_per_atom": -2.947, "energy_above_hull_meV_per_atom": 99, "band_gap_eV": 3.53, "gap_is_direct": true, "least_direct_gap_eV": 3.53, "density_g_per_cm3": 3.67, "volume_Å3_per_atom": 12.34, "magnetic_order": "ferromagnetic", "kind_of_order_is_decided_in_this_method": false, "net_moment_μB_per_formula_unit": 3.0, "dimensions_of_bonding": 2, "is_polar": false, "nearest_neighbours_Å": {"Cr–F": 1.92}, "neighbours": {"Cr": "6 F at 1.92 Å [CrF₆ octahedron, angles 79 to 95°]", "F1": "2 Cr at 1.92 Å (100° apart)", "F2": "2 Cr at 1.92 Å (101° apart)"}, "shortest_distances_of_other_pairs_Å": {"Cr–Cr": 2.95}, "lowest_mixture_of_other_formulas": [{"formula": "Cr2F7", "space_group": "P2_1", "share_of_atoms": 0.562, "formation_energy_eV_per_atom": -2.789, "structure_is_by_analogy": true}, {"formula": "Cr2F5", "space_group": "C2/c", "share_of_atoms": 0.438, "formation_energy_eV_per_atom": -2.88, "structure_is_from": "the Materials Project"}], "energy_above_that_mixture_meV_per_atom": -117}, "measured": ["Measured on CrF3 (rhombohedral, R-3c): density 3.8 g/cm³.", "Measured on CrF3 (R-3c): density 3.8 g/cm³ (288 to 298 K).", "Measured on CrF3 (R-3c): formation enthalpy -265.2 kcal/mol (298 K).", "Measured on CrF3 (R-3c): formation enthalpy -277 kcal/mol (298 K).", "Measured on CrF3 (hexagonal, R-3c): formation enthalpy -1159 kJ/mol (298 K)."], "structure": {"cell": {"a": 5.118, "b": 8.85, "c": 4.678, "beta": 111.24}, "sites": [["Cr", "4g", 0, 0.1664, 0], ["F", "4i", 0.2136, 0, 0.2314], ["F", "8j", 0.243, 0.1807, 0.7699]], "relaxed_in": "r²SCAN+U+rVV10 (U = 1 eV on Cr)", "before_relaxation": {"source": "a calculated one from the Open Quantum Materials Database", "space_group": "C2/m", "cell": {"a": 4.996, "b": 8.651, "c": 4.462, "beta": 111.71}, "sites": [["Cr", "4g", 0, 0.1661, 0], ["F", "4i", 0.2293, 0, 0.2461], ["F", "8j", 0.2453, 0.1749, 0.7573]]}}, "notes_on_the_results": {"notes": ["DFT reaches this structure both by itself and after a learned potential has taken the relaxation's first steps. No distortion of lower symmetry was looked for, except any that an order of spins or orbitals brings, so the crystal may be unstable against one.", "Another state ties with parallel spins, which are shown by convention.", "Through its 6 F, Cr shares edges with 3 Cr.", "The strongest bonds, judged by their lengths, form layers, and the shortest contact between those is F–F at 2.83 Å.", "The crystal lies 99 meV per atom above another structure of this formula, a measured one (COD 2102652) in space group R-3c. That structure has a formation energy of −3.045 eV per atom and 11.2 Å³ per atom, and is listed with 8 atoms in its primitive cell. On its own mesh of k-points, that structure's gap is 3.6 eV in r²SCAN+U+rVV10 (a full calculation may find another magnetic order, and a gap that differs by about 1 eV).", "The magnetic order is undecided, since the lowest states are too close to rank with confidence.", "The gap depends on the order: in r²SCAN+U+rVV10 and on the same k-points, another state, with opposed spins and no net moment, has a gap that is 0.10 eV wider.", "Occupations of the d shells' natural orbitals, out of 1 for each spin, with U = 1 eV on Cr: Cr, majority 0.98, 0.97 × 2, 0.24 × 2 and minority 0.20 × 2, 0.09 × 2, 0.07.", "The band gap is direct, at a point near k = (0.7, 0, −0.26). Both edges of the gap belong to the majority spin. The valence bands are as high at a point near k = (0.66, 0.01, −0.17), to within 0.01 eV. Here k is in the reciprocal axes of the conventional cell."]}, "run_times": {"relaxation_and_ground_state": ["The learned potential PET-OMat, first guess at the structure, which DFT may not use (8 atoms): 10 s on 4 vCPUs (Intel Xeon).", "r²SCAN+U+rVV10 single point, 14 runs: from 11 s (8 atoms, 100 k-points, spin-polarised) to 21 s (16 atoms, 48 k-points, spin-polarised, light settings) on 4 vCPUs (Intel Xeon), summing to 3.4 min.", "r²SCAN+U+rVV10 single point, 6 runs (spin-polarised, light settings): from 8 s (16 atoms, 48 k-points) to 17 s (32 atoms, 32 k-points) on 16 vCPUs (Intel Xeon), summing to 67 s.", "r²SCAN+U+rVV10 relaxation, 6 runs (spin-polarised): from 7 s (8 atoms, 96 k-points, 2 steps) to 21 s (16 atoms, 256 k-points, 2 steps) on 16 vCPUs (Intel Xeon), summing to 74 s.", "r²SCAN+U+rVV10 single point with band energies, 3 runs (8 atoms, 8×8×8 k-mesh, spin-polarised): from 11 s (bands at 10 k-points) to 15 s (bands at 187 k-points) on 16 vCPUs (Intel Xeon), summing to 40 s.", "Together these used 62 vCPU-minutes."]}}